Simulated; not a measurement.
{"material": "amorphous SiO₂/largely crystalline HfO₂ with an oxide layer of 75% Ta and 25% Cs", "family": "dipole layers between amorphous silica and largely crystalline hafnia", "design": {"dopant": "Ta", "codopant": "Cs", "share": 25}, "added_cations_1e14_per_cm2": {"Cs": 1.81, "Ta": 5.44}, "method": "Learned potentials made this structure. NEP89 quenched the two films, and PET-MAD relaxed them, and then, with every mass set to 25 u, melted the middle of the stack at 5000 K, held it at 3200 K for 4.5 ps, cooled it to 1400 K in 9 ps and then to 100 K, and relaxed it. r²SCAN at 500 eV (PAW, Γ point, dipole correction) then relaxed it for up to 12 steps, towards 0.12 eV/Å. Atoms tagged 0 stayed where the potentials put them, and those tagged 2 moved as one body. The undoped stacks' and crystalline oxides' values were calculated beforehand in the DFT code, with the same PAW files. A threshold shift is the vacuum step of a blank, which is the same stack with a layer of HfO₂, less this stack's.", "check_against_measurements": "This method missed its check: for six elements, differences between mean shifts were 0.32 V off, where 0.25 was allowed and predicting no change gives 0.44. That supports a large change's direction, and not its size. The other quantities are unchecked. No measured shift was compared for Cs.", "limits": "There is no silicon channel, gate metal or fixed charge, and the layer was put at the interface by hand. The potentials have no explicit long-range electrostatics. PET-MAD's energies favour large dipoles more than r²SCAN's do, so it probably exaggerates differences between layers. The slab's free faces can set its gap. The melt's height is fixed by an assumed volume for each oxide, which the added thickness mostly repeats.", "note": "This is one small glass. Its step scatters from glass to glass by 0.6 to 1.2 V, depending on the layer, so only the mean of many is a prediction. A state's shares are as the DFT code divides it among the atoms, and another division would give other shares.", "zero_of_the_shifts": "The blank only adds HfO₂ to HfO₂, which should shift nothing, yet its vacuum step lies 0.26 ± 0.05 V from that of the stack with no layer, for an unknown cause. So the zero of these shifts is unsure by about that much, and those from the blank were mostly more negative than the measured ones.", "threshold_shift_of_all_cells_V": {"mean": -0.837, "standard_error": 0.093, "cells": 128, "mean_from_the_stack_with_no_layer": -0.572}, "r2SCAN": {"vacuum_step_hafnia_less_silica_eV": -0.232, "slab_gap_eV": 3.305, "highest_filled_state_shares": {"O": 0.95, "Si": 0.0, "Hf": 0.05, "Ta": 0.0, "Cs": 0.0}, "lowest_empty_state_shares": {"O": 0.35, "Si": 0.01, "Hf": 0.02, "Ta": 0.61, "Cs": 0.01}, "threshold_shift_V": -1.12, "largest_force_left_eV_per_angstrom": 0.732, "dopants": {"Cs": {"effective_coordination_number": 8.72, "oxygen_bond_angstrom": 3.229, "share_of_its_oxygens_on_Si": 0.45, "share_of_its_oxygens_on_Hf": 0.4}, "Ta": {"effective_coordination_number": 4.68, "oxygen_bond_angstrom": 1.918, "share_of_its_oxygens_on_Si": 0.12, "share_of_its_oxygens_on_Hf": 0.62}}, "Si_O_Si_bridges": 47, "oxygens_on_one_Si": 3, "O_O_bonds": 0}, "structure_from_the_learned_potentials": {"cell_angstrom": [10.5, 10.5, 30.0], "elements": "O O O O Si O O Si O Si O Si O O O O O Si Si O O Si Si Si O Si O O O Si O O O Si Si O O O Si O Si O O Si O Si O O Si O O O O O Si O O O O O O Si O Si Si O O O Si O O Si O O Hf O O O O O Hf O Hf Hf O O O Hf Hf O Hf Hf O O Hf Hf O O O O O O O O O Hf O O Hf Hf O O O O O O O Hf O O O Hf Hf Hf O Hf Hf O O O Hf O O O Hf O O O Hf O Hf O Hf O Ta O O Cs O O O O O Ta O O O Cs Ta Ta O O O O Ta O Ta O", "tags": "111010101100111010101010011111110101000001110000000000011001110011110001112212122212112122222111111122121221212212112121112111222212211221112122111111111111111111111111", "positions_angstrom": [[2.285, 5.727, 11.583], [7.775, 8.322, 9.884], [7.228, 1.481, 12.52], [5.884, 2.443, 5.714], [1.315, 1.582, 11.818], [0.564, 1.267, 5.629], [5.499, 2.849, 11.157], [8.22, 1.629, 8.514], [8.582, 5.915, 9.614], [3.713, 5.555, 10.788], [4.979, 0.571, 7.479], [3.121, 4.092, 7.897], [6.652, 9.268, 12.226], [0.378, 9.316, 9.891], [0.821, 7.842, 12.06], [8.508, 2.124, 5.474], [9.154, 9.252, 11.921], [9.2, 8.319, 6.091], [1.407, 8.288, 9.18], [8.0, 7.351, 5.485], [5.517, 0.692, 10.119], [5.835, 0.018, 8.732], [7.815, 8.408, 11.513], [1.862, 1.843, 8.991], [3.276, 1.653, 5.845], [4.293, 7.954, 9.199], [8.11, 2.059, 10.084], [3.39, 4.783, 9.395], [10.117, 5.457, 11.643], [0.867, 6.408, 11.257], [7.788, 4.117, 11.61], [0.942, 6.802, 9.683], [7.012, 6.582, 7.762], [8.532, 5.527, 11.2], [3.934, 6.487, 6.384], [2.91, 8.677, 9.665], [9.583, 1.3, 7.711], [5.411, 6.386, 5.689], [4.66, 1.943, 6.664], [0.157, 7.94, 5.442], [6.974, 6.236, 6.161], [1.054, 10.485, 12.107], [3.289, 1.688, 9.797], [7.123, 2.608, 11.288], [1.915, 0.639, 7.9], [9.534, 1.0, 6.107], [1.792, 3.168, 8.029], [2.84, 7.321, 5.524], [8.152, 7.243, 8.722], [7.395, 0.229, 8.326], [2.162, 9.77, 5.638], [4.149, 7.168, 7.825], [7.429, 4.682, 5.842], [3.195, 5.057, 6.609], [1.643, 8.293, 6.022], [4.733, 0.573, 12.398], [4.555, 6.892, 10.398], [9.048, 9.944, 5.84], [7.467, 2.858, 7.756], [7.87, 6.825, 11.981], [4.572, 5.105, 12.123], [6.214, 0.198, 12.963], [4.41, 3.12, 7.753], [1.981, 0.748, 6.254], [4.407, 1.559, 11.05], [0.818, 1.895, 10.28], [5.488, 8.958, 8.919], [2.869, 2.04, 12.133], [7.337, 3.072, 6.148], [9.196, 7.953, 7.694], [1.437, 8.235, 7.618], [0.2, 9.258, 11.507], [5.696, 5.391, 15.087], [7.429, 8.721, 20.925], [2.26, 0.576, 24.13], [0.507, 6.975, 24.554], [5.513, 6.206, 18.864], [2.263, 9.823, 22.546], [5.113, 1.323, 17.219], [5.76, 9.83, 22.542], [9.259, 0.578, 24.128], [5.76, 7.303, 22.743], [9.106, 9.788, 20.472], [5.76, 0.58, 24.127], [6.175, 3.38, 18.836], [7.666, 5.519, 16.929], [5.76, 2.053, 22.737], [4.274, 2.427, 18.587], [7.511, 8.417, 23.026], [7.51, 4.535, 24.499], [5.76, 5.83, 24.131], [0.511, 3.163, 23.028], [4.011, 4.534, 24.503], [0.613, 3.344, 20.797], [7.793, 2.177, 19.273], [9.565, 9.721, 16.918], [2.695, 6.579, 19.644], [7.62, 3.313, 20.891], [2.138, 8.991, 18.704], [2.413, 1.536, 18.511], [0.51, 4.533, 24.5], [9.26, 7.298, 22.734], [9.68, 1.151, 19.818], [7.513, 6.977, 24.553], [0.153, 1.019, 17.309], [7.511, 3.167, 23.026], [2.26, 7.296, 22.74], [9.255, 3.51, 18.751], [4.009, 8.415, 23.03], [9.312, 4.901, 20.411], [7.51, 9.785, 24.501], [0.508, 9.782, 24.497], [7.781, 0.215, 17.084], [2.26, 2.046, 22.739], [1.841, 3.328, 15.737], [3.891, 9.359, 16.874], [4.008, 6.976, 24.558], [6.0, 4.796, 20.336], [9.261, 2.049, 22.739], [1.492, 4.209, 18.51], [4.005, 3.841, 20.522], [2.147, 4.791, 20.437], [4.009, 3.166, 23.028], [3.905, 8.003, 18.642], [7.605, 5.831, 20.628], [2.155, 10.384, 17.13], [2.26, 5.826, 24.132], [5.759, 4.581, 22.544], [4.009, 1.726, 24.554], [4.011, 9.784, 24.503], [0.518, 2.317, 18.839], [7.509, 1.727, 24.552], [9.258, 9.826, 22.543], [0.282, 8.674, 20.948], [5.874, 10.102, 16.607], [9.261, 4.575, 22.542], [0.51, 1.724, 24.558], [0.509, 5.974, 20.809], [0.789, 7.504, 19.393], [6.161, 7.889, 16.504], [9.26, 5.829, 24.126], [0.046, 4.974, 16.051], [0.511, 8.412, 23.025], [2.262, 4.575, 22.547], [9.507, 6.201, 16.96], [3.745, 4.048, 17.387], [9.751, 8.972, 18.692], [3.172, 8.585, 13.941], [0.727, 2.274, 13.192], [9.554, 6.319, 18.861], [7.348, 0.547, 20.269], [6.135, 10.442, 14.566], [9.15, 7.839, 16.172], [2.356, 2.288, 14.352], [1.12, 6.658, 17.427], [0.858, 9.366, 16.11], [4.175, 3.01, 14.224], [8.592, 2.874, 15.065], [2.202, 5.104, 16.825], [5.831, 6.191, 16.941], [2.595, 0.723, 15.192], [5.668, 9.252, 18.663], [4.768, 0.991, 20.075], [2.843, 5.495, 14.763], [5.688, 9.912, 20.45], [4.306, 8.565, 20.728], [4.346, 4.827, 13.983], [3.76, 6.541, 17.005]]}, "structure_after_r2SCAN": {"cell_angstrom": [10.5, 10.5, 30.0], "elements": "O O O O Si O O Si O Si O Si O O O O O Si Si O O Si Si Si O Si O O O Si O O O Si Si O O O Si O Si O O Si O Si O O Si O O O O O Si O O O O O O Si O Si Si O O O Si O O Si O O Hf O O O O O Hf O Hf Hf O O O Hf Hf O Hf Hf O O Hf Hf O O O O O O O O O Hf O O Hf Hf O O O O O O O Hf O O O Hf Hf Hf O Hf Hf O O O Hf O O O Hf O O O Hf O Hf O Hf O Ta O O Cs O O O O O Ta O O O Cs Ta Ta O O O O Ta O Ta O", "tags": "111010101100111010101010011111110101000001110000000000011001110011110001112212122212112122222111111122121221212212112121112111222212211221112122111111111111111111111111", "positions_angstrom": [[2.373, 5.698, 11.6], [7.819, 8.338, 9.871], [7.351, 1.57, 12.418], [5.884, 2.443, 5.714], [1.376, 1.607, 11.8], [0.564, 1.267, 5.629], [5.568, 2.854, 11.027], [8.22, 1.629, 8.514], [8.633, 5.934, 9.595], [3.755, 5.602, 10.717], [4.979, 0.571, 7.479], [3.121, 4.092, 7.897], [6.708, 9.334, 12.115], [0.415, 9.336, 9.906], [0.922, 7.87, 12.063], [8.508, 2.124, 5.474], [9.225, 9.267, 11.926], [9.2, 8.319, 6.091], [1.451, 8.333, 9.18], [8.0, 7.351, 5.485], [5.48, 0.635, 10.124], [5.835, 0.018, 8.732], [7.886, 8.439, 11.494], [1.862, 1.843, 8.991], [3.276, 1.653, 5.845], [4.301, 8.019, 9.155], [8.183, 2.109, 10.05], [3.399, 4.823, 9.349], [10.192, 5.494, 11.611], [0.969, 6.426, 11.283], [7.836, 4.18, 11.569], [1.075, 6.835, 9.709], [7.012, 6.582, 7.762], [8.609, 5.575, 11.186], [3.934, 6.487, 6.384], [2.951, 8.813, 9.588], [9.583, 1.3, 7.711], [5.411, 6.386, 5.689], [4.66, 1.943, 6.664], [0.157, 7.94, 5.442], [6.974, 6.236, 6.161], [1.112, 10.52, 12.121], [3.312, 1.706, 9.755], [7.186, 2.684, 11.219], [1.915, 0.639, 7.9], [9.534, 1.0, 6.107], [1.792, 3.168, 8.029], [2.84, 7.321, 5.524], [8.152, 7.243, 8.722], [7.395, 0.229, 8.326], [2.162, 9.77, 5.638], [4.149, 7.168, 7.825], [7.429, 4.682, 5.842], [3.195, 5.057, 6.609], [1.643, 8.293, 6.022], [4.862, 0.666, 12.409], [4.513, 6.993, 10.375], [9.048, 9.944, 5.84], [7.467, 2.858, 7.756], [7.941, 6.862, 11.968], [4.788, 5.106, 11.87], [6.38, 0.284, 12.853], [4.41, 3.12, 7.753], [1.981, 0.748, 6.254], [4.437, 1.588, 11.031], [0.834, 1.898, 10.275], [5.543, 8.947, 8.847], [2.955, 2.06, 12.054], [7.337, 3.072, 6.148], [9.196, 7.953, 7.694], [1.437, 8.235, 7.618], [0.273, 9.276, 11.528], [6.137, 5.455, 14.749], [7.915, 8.934, 20.45], [2.742, 0.778, 23.66], [0.99, 7.176, 24.084], [5.849, 6.417, 18.485], [2.746, 10.024, 22.076], [5.457, 1.591, 16.725], [6.243, 10.032, 22.072], [9.742, 0.779, 23.658], [6.243, 7.505, 22.273], [9.596, 9.998, 20.023], [6.242, 0.781, 23.657], [6.659, 3.516, 18.37], [8.031, 5.837, 16.656], [6.242, 2.255, 22.267], [4.742, 2.668, 18.183], [7.994, 8.618, 22.556], [7.993, 4.736, 24.029], [6.242, 6.031, 23.661], [0.994, 3.364, 22.558], [4.494, 4.735, 24.033], [1.097, 3.526, 20.325], [8.268, 2.215, 18.669], [9.943, 10.038, 16.509], [3.102, 6.741, 19.121], [8.092, 3.568, 20.415], [2.54, 9.123, 18.328], [2.868, 1.769, 18.13], [0.993, 4.734, 24.03], [9.743, 7.5, 22.264], [10.181, 1.313, 19.343], [7.996, 7.178, 24.083], [0.6, 1.281, 16.867], [7.994, 3.368, 22.556], [2.743, 7.497, 22.27], [9.685, 3.65, 18.255], [4.492, 8.616, 22.56], [9.699, 5.086, 19.901], [7.993, 9.986, 24.031], [0.991, 9.984, 24.027], [8.176, 0.758, 17.051], [2.743, 2.247, 22.269], [2.073, 3.728, 15.525], [4.32, 9.65, 16.626], [4.491, 7.177, 24.088], [6.512, 4.927, 19.905], [9.744, 2.25, 22.269], [2.019, 4.435, 18.082], [4.47, 4.017, 20.06], [2.595, 4.999, 20.017], [4.492, 3.367, 22.558], [4.374, 8.214, 18.314], [8.043, 6.086, 20.107], [2.518, 10.583, 16.896], [2.742, 6.027, 23.662], [6.242, 4.783, 22.074], [4.492, 1.927, 24.084], [4.494, 9.985, 24.033], [0.965, 2.578, 18.408], [7.992, 1.928, 24.082], [9.74, 10.028, 22.073], [0.735, 8.842, 20.46], [6.233, 10.341, 16.399], [9.744, 4.777, 22.072], [0.993, 1.925, 24.088], [0.939, 6.144, 20.348], [1.159, 7.633, 18.917], [6.443, 8.066, 16.126], [9.742, 6.03, 23.656], [-0.192, 5.461, 15.078], [0.994, 8.613, 22.555], [2.745, 4.776, 22.077], [9.828, 6.611, 16.356], [4.407, 4.396, 16.96], [10.137, 9.145, 18.205], [3.354, 8.673, 13.828], [0.822, 2.397, 13.112], [10.027, 6.427, 18.331], [7.861, 0.811, 19.991], [6.545, 10.545, 14.42], [9.326, 8.308, 15.654], [2.494, 2.526, 14.202], [1.436, 6.776, 16.832], [1.221, 9.531, 15.857], [4.336, 3.129, 13.999], [8.656, 3.23, 14.833], [2.814, 5.409, 16.513], [6.224, 6.358, 16.588], [2.851, 0.97, 14.989], [6.234, 9.398, 18.289], [5.326, 1.192, 19.55], [3.247, 5.702, 14.458], [6.241, 10.135, 20.042], [4.772, 8.812, 20.3], [4.713, 4.913, 13.74], [4.119, 6.876, 16.593]]}, "run_times": ["melt and quench of 2 cells with the learned potential PET-MAD, 64 runs (168 atoms): 2,110 to 6,771 s each on 4 vCPUs (AMD EPYC, Intel Xeon).", "r²SCAN relaxation, 128 runs (168 atoms): 144 to 1,174 s each on 16 vCPUs (AMD EPYC, Intel Xeon).", "HSE06 single point, 4 runs (168 atoms): 467 to 1,101 s each on 16 vCPUs (AMD EPYC)."]}